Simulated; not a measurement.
{"formula": "BiFe2OsO8", "space_group": "Cmmm", "property": "band gap", "method": {"name": "HSE06, without phonons or spin–orbit coupling", "program": "dft", "known_error": "In our tests on 44 magnetic insulators of 3d metals, HSE06 missed the measured gap, mostly an edge of absorption, by 0.7 eV on average, and was usually too wide."}, "notes": ["Whether the gap is direct is judged in the zone of the magnetic cell, which is twice as large as the crystal's primitive cell and folds its bands.", "Spin–orbit coupling, which is left out, may narrow or close this gap.", "In our tests on 266 insulators with bismuth, it took 0.45 eV off the gap in the median, and up to 1.7.", "HSE06 with spin–orbit coupling isn't set up here for magnets.", "An atomic sphere holds only a third to three quarters of a 4d or 5d ion's spin.", "The remaining notes are on the crystal's structure and ground state.", "The magnetic orders were compared without spin–orbit coupling, which is strong on Os, and can change which is lowest.", "r²SCAN+U can choose the wrong magnetic order, or give one to a crystal that really has none."], "caution": "Some of these results are doubtful; see the notes after them.", "structure": {"cell": {"a": 6.545, "b": 6.586, "c": 6.39}, "sites": [["Bi", "2a", 0, 0, 0], ["Fe", "4l", 0, 0.5, 0.2532], ["Os", "2d", 0, 0, 0.5], ["O", "4g", 0.3211, 0, 0], ["O", "4h", 0.2878, 0, 0.5], ["O", "8n", 0, 0.198, 0.2754]], "relaxed_in": "r²SCAN+U (U = 2.5 eV on Fe)", "starting_structure": "a calculated one from the Alexandria database"}, "values": {"band_gap_eV": 0.83, "gap_type": "indirect", "least_direct_gap_eV": 0.87, "band_gap_with_spin_orbit_eV": null, "sizes_of_the_largest_moments_within_atomic_spheres_μB": {"Fe": 4.01, "Os": 0.49, "O": 0.12}}, "ground_state": {"method": "r²SCAN+U", "program": "dft", "energy_above_hull_meV_per_atom": 66, "band_gap_eV": 0.0, "band_gap_with_spin_orbit_eV": 0.0, "magnetic_order": "antiferromagnetic"}, "notes_on_the_results": {"notes": ["HSE06 can hold up moments and open a false gap in a compound of a 4d or 5d metal that is really a metal, as many ruthenates and molybdates are.", "The structure was relaxed as a metal's, since r²SCAN+U leaves it no gap.", "The remaining notes are on the crystal's structure and ground state.", "The crystal comes out as a metal with its U, which suits insulators: a U favours moments, and an order of charges or orbitals that would open a gap can be missed."]}, "run_times": {"this_property": ["HSE06 single point with band energies, 2 runs (24 atoms, 64 k-points, spin-polarised): 2.2 min (bands at 5 k-points) and 2.6 min (bands at 4 k-points) on 16 vCPUs (Intel Xeon).", "HSE06 single point with band energies (24 atoms, 64 k-points, bands at 5 k-points, spin-polarised): 63 s on 32 vCPUs (Intel Xeon).", "PBEsol+U single point, 5 runs (24 atoms, 16 k-points, spin-polarised): 10 to 27 s each on 4 vCPUs (Intel Xeon), summing to 86 s.", "PBEsol+U search for the lowest filling of the orbitals (24 atoms, 16 k-points, spin-polarised, light settings): 92 s on 4 vCPUs (Intel Xeon).", "Together these used 2.0 vCPU-hours."]}}